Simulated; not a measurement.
{"formula": "C6H8FeKN3O10", "space_group": "P2/c", "property": "relaxed structure and formation energy", "method": {"name": "r²SCAN+U+rVV10 (U = 2.5 eV on Fe)", "program": "dft", "known_error": "On molecular and organic crystals with hydrogen in our tests, none with a Hubbard U, it put 14 formation energies 0.1 eV per atom below their measured enthalpies, and made volumes 5% too small, on average. Its competing phases and elements may have used one too. Put on one zero, their energies agreed within 0.13 meV per atom in nine of ten, but about one magnetic run in fifty ended in another state."}, "notes": ["The hull is built from a list of measured and predicted phases of these elements, in the same method. Most of those were relaxed by a learned potential and then loosely by DFT, which in a few left the potential's cell as it was.", "The energies of the metals with a U, and of O₂, F₂ and Cl₂, each have a shift that is fitted to measured formation enthalpies.", "The formation energy leaves out zero-point energy, which matters with so much hydrogen.", "An organic compound can lie far above the hull and still keep, since its bonds change only over high barriers.", "The groups are judged by their atoms' distances, and leave out bonds to metals.", "A label such as C1 counts that element's sites, in the structure's order.", "Our list of phases has no other structure of this formula, so none was compared.", "Its gap is called direct or indirect in the zone of the magnetic cell, which is twice as large as the crystal's primitive cell and folds its bands.", "In our tests on oxides, the gap in r²SCAN with a U missed measured ones by 0.5 eV on average, and was about as often too wide as too narrow.", "r²SCAN+U+rVV10 can choose the wrong magnetic order, or give one to a crystal that really has none."], "caution": "Some of these results are doubtful; see the notes after them.", "values": {"formation_energy_eV_per_atom": -0.971, "energy_above_hull_meV_per_atom": 115, "band_gap_eV": 1.07, "gap_is_direct": true, "least_direct_gap_eV": 1.07, "density_g_per_cm3": 2.12, "volume_Å3_per_atom": 10.21, "magnetic_order": "antiferromagnetic", "kind_of_order_is_decided_in_this_method": true, "net_moment_μB_per_formula_unit": 0.0, "covalent_groups_of_non_metals_per_formula_unit": {"C6N3O6": 1, "H2O": 4}, "dimensions_of_bonding": 2, "is_polar": false, "nearest_neighbours_Å": {"O–H": 0.97, "C–O": 1.24, "C–N": 1.32, "Fe–N": 2.09, "K–O": 2.71}, "neighbours": {"K": "10 O (8 at 2.71 to 2.92 and 2 at 3.27 Å)", "Fe": "1 N at 2.09 Å and 6 O (2 at 2.11, 2 at 2.22 and 2 at 2.30 Å) [FeNO₆ pentagonal bipyramid]", "C1 and C3": "2 O at 1.24 to 1.27 Å (123 to 129° apart) and 1 C at 1.51 Å", "C2 and C4": "2 N at 1.32 to 1.34 Å (124 to 125° apart) and 1 C at 1.51 Å", "O1": "2 H at 0.97 and 0.98 Å (111° apart) and 1 K at 2.71 Å", "O2": "1 C at 1.24 Å", "O3": "2 H at 0.98 and 1.00 Å (107° apart), 1 Fe at 2.11 Å and 2 K at 2.92 and 3.27 Å", "O4 and O5": "1 C at 1.26 to 1.27 Å, 1 Fe at 2.22 to 2.30 Å (C–O–Fe 89 to 118°) and 1 K at 2.79 to 2.80 Å", "N1": "2 C at 1.33 Å (116° apart) and 1 Fe at 2.09 Å", "N2": "2 C at 1.32 and 1.34 Å (115° apart)", "H1 and H3": "1 O at 0.98 to 1.00 Å, facing 1 O at 1.59 to 1.73 Å (O–H···O 162 to 173°)", "H2": "1 O at 0.97 Å, facing 1 N at 2.01 Å (O–H···N 160°)", "H4": "1 O at 0.98 Å, facing 1 O at 1.79 Å (O–H···O 173°)"}, "shortest_distances_of_other_pairs_Å": {"Fe–C": 2.53, "K–Fe": 3.67}, "lowest_mixture_of_other_formulas": [{"formula": "NH4HCO3", "space_group": "Pccn", "share_of_atoms": 0.345, "formation_energy_eV_per_atom": -0.981, "structure_is_from": "the Materials Project"}, {"formula": "KC3H2O3N3·H2O", "space_group": "C2/m", "share_of_atoms": 0.259, "formation_energy_eV_per_atom": -0.952}, {"formula": "FeCO3", "space_group": "C2/c", "share_of_atoms": 0.172, "formation_energy_eV_per_atom": -1.604, "structure_is_from": "the Materials Project"}, {"formula": "KHCO3", "space_group": "P-1", "share_of_atoms": 0.103, "formation_energy_eV_per_atom": -1.69, "structure_is_from": "the Materials Project"}, {"formula": "C3H3O3N3", "space_group": "C2/c", "share_of_atoms": 0.069, "formation_energy_eV_per_atom": -0.724, "structure_is_from": "the Materials Project"}, {"formula": "C", "share_of_atoms": 0.052}], "energy_above_that_mixture_meV_per_atom": 115}, "measured": ["Measured at 110 K: a = 7.080 Å, b = 8.828 Å, c = 10.299 Å and β = 106.24° (Galán-Mascarós et al., Journal of the Chemical Society Dalton Transactions, 2002; COD 7011259). The relaxed volume is 4.2% smaller. In the measured cell, the relaxed fractional coordinates put every atom but H within 0.08 Å of its measured place, and every H within 0.27 Å. A measured place of H is often rough, above all where it was found with X-rays, which hardly see H and put it too near the atom that it is bonded to.", "Measured: volume 10.66 Å³/atom (110 K, diffraction)."], "structure": {"cell": {"a": 6.964, "b": 8.782, "c": 10.101, "beta": 106.57}, "sites": [["K", "2e", 0, 0.06, 0.25], ["Fe", "2f", 0.5, 0.929, 0.25], ["C", "2f", 0.5, 0.2176, 0.25], ["C", "2f", 0.5, 0.3892, 0.25], ["C", "4g", 0.2844, 0.2952, 0.8973], ["C", "4g", 0.3972, 0.39, 0.8189], ["O", "4g", 0.1123, 0.288, 0.4363], ["O", "4g", 0.1982, 0.3631, 0.971], ["O", "4g", 0.2459, 0.0461, 0.5782], ["O", "4g", 0.2941, 0.1526, 0.8776], ["O", "4g", 0.4007, 0.149, 0.3178], ["N", "2f", 0.5, 0.6905, 0.25], ["N", "4g", 0.3911, 0.4598, 0.3212], ["H", "4g", 0.007, 0.3359, 0.468], ["H", "4g", 0.1963, 0.3646, 0.4107], ["H", "4g", 0.2053, 0.1426, 0.525], ["H", "4g", 0.2686, 0.03, 0.013]], "relaxed_in": "r²SCAN+U+rVV10 (U = 2.5 eV on Fe)", "before_relaxation": {"source": "a measured one from the Crystallography Open Database", "space_group": "P2/c", "cell": {"a": 7.08, "b": 8.828, "c": 10.299, "beta": 106.24}, "sites": [["K", "2e", 0, 0.0665, 0.25], ["Fe", "2f", 0.5, 0.934, 0.25], ["C", "2f", 0.5, 0.2204, 0.25], ["C", "2f", 0.5, 0.394, 0.25], ["C", "4g", 0.284, 0.2906, 0.8928], ["C", "4g", 0.3974, 0.3859, 0.8169], ["O", "4g", 0.112, 0.2914, 0.4405], ["O", "4g", 0.199, 0.3576, 0.9656], ["O", "4g", 0.2522, 0.046, 0.5791], ["O", "4g", 0.2944, 0.1486, 0.8737], ["O", "4g", 0.3967, 0.1544, 0.3134], ["N", "2f", 0.5, 0.6939, 0.25], ["N", "4g", 0.3912, 0.4632, 0.3198], ["H", "4g", 0.017, 0.334, 0.466], ["H", "4g", 0.164, 0.353, 0.414], ["H", "4g", 0.217, 0.123, 0.537], ["H", "4g", 0.264, 0.007, 0.025]]}}, "notes_on_the_results": {"notes": ["DFT reaches this structure both by itself and after a learned potential has taken the relaxation's first steps. No distortion of lower symmetry was looked for, except any that an order of spins or orbitals brings, so the crystal may be unstable against one.", "The strongest bonds, judged by their lengths, form layers, and the shortest contact between those is O–H at 1.59 Å. Between atoms other than H it is O–O at 2.58 Å.", "The formation energy is relative to bcc K, Fe's fitted energy, graphite, O₂'s fitted energy, N₂ molecules and H₂ molecules.", "The relaxed crystal is itself among the listed phases, and the Materials Project or the COD lists a sample in its space group.", "Occupations of the d shells' natural orbitals, out of 1 for each spin, with U = 2.5 eV on Fe: Fe, majority 1.00 × 4, 0.99 and minority 0.87, 0.10, 0.08 × 2, 0.02.", "The electrons with a U may settle in several states, and this is the lowest that a search found in this cell."]}, "run_times": {"relaxation_and_ground_state": ["The learned potential PET-OMat, first guess at the structure, which DFT may not use (58 atoms): 18 s on 4 vCPUs (Intel Xeon).", "r²SCAN+U+rVV10 single point, 26 runs: from 13 s (58 atoms, 36 k-points, light settings) to 65 s (58 atoms, 96 k-points, spin-polarised) on 16 vCPUs (AMD EPYC), summing to 16 min.", "r²SCAN+U+rVV10 search for the lowest filling of the orbitals, 3 runs (spin-polarised, light settings): from 56 s (116 atoms, 3 k-points) to 1.7 min (58 atoms, 6 k-points) on 16 vCPUs (AMD EPYC), summing to 4.1 min.", "r²SCAN+U+rVV10 relaxation, 7 runs (spin-polarised): from 32 s (58 atoms, 20 k-points, 2 steps) to 91 s (116 atoms, 36 k-points, 3 steps) on 16 vCPUs (AMD EPYC), summing to 6.2 min.", "r²SCAN+U+rVV10 single point with band energies, 2 runs (116 atoms, 36 k-points, spin-polarised): 1.7 min (bands at 10 k-points) and 2.5 min (bands at 35 k-points) on 16 vCPUs (AMD EPYC).", "Together these used 8.0 vCPU-hours."]}}